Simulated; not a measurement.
{"fragment": "Ru(C6H6)(chd)", "formula": "RuC12H14", "covered_by": "chd*, 2 in the cell, or 1.2 a nm²", "abbreviations": {"chd": "1,3-cyclohexadiene, C6H8", "C6H6": "benzene, C6H6"}, "face": "Ru(10-15)", "about": "Part of a network of reactions for the thermal atomic layer deposition of Ru on itself. The slab was cut from the crystal at rev-vdW-DF2's lattice (a = 2.711, c = 4.276 Å), and is 7.2 Å thick, with its lowest 50% of atoms held. It has narrow (0001) terraces, between steps of both close-packed sorts. In rev-vdW-DF2's tests of this slab with Cl, CO and an adatom, a finer k-mesh than the energies' moved an energy of adsorption by up to 0.01 eV (0.6%), a wider cell (where the site was the same) by 0.01 eV (0.6%), and more held layers by 0.13 eV (7.0%), where the percentages are of those energies' mean size.", "method": "Plane-wave PAW DFT in our DFT code. rev-vdW-DF2 made the structures and vibrations, from starts that learned potentials proposed, and r²SCAN+rVV10, optB88-vdW and RPBE are single points on those structures. optB88-vdW is close kin to rev-vdW-DF2, so their agreement shows little. RPBE has no dispersion, so it binds large fragments too weakly, to the slab and to each other. A star marks what is adsorbed. Energies are electronic, with no zero-point energy unless they say so. PET-MAD ran with D3 dispersion. The slab is Ru100, with its lowest 50 atoms held, in a cell of 1.69 nm² by 25 Å, with a dipole correction. Its k-mesh is 2×2 shifted for structures and 2×2 shifted for energies, which are extrapolated from a Gaussian smearing of 0.2 eV. Each energy had a search for lower electronic states. rev-vdW-DF2's also tested for a magnet, and the other methods have spin only where it found one. In a bond or a structure the slab's atoms are marked (s) and the layer's (l), and z is from the slab's highest atom under the layer alone. Atoms count as bonded within 1.22 times the sum of their covalent radii plus 0.1 Å, and hollows of different stacking aren't told apart. Wavenumbers are with the slab held still, so by the reduced mass the stretch of a bond to one of its atoms is too low, by up to about half where that atom is much the lighter. The layer is held still too, so the stretch of a heavy atom's bond to one of its light atoms can be several times too low. The layer's copies are spectators, and whatever the equation names is added to them. Every structure has that same count, which stay whole on the slab but are arranged anew, and its energy is taken against the layer alone, as its own search arranged it, which needn't be the lowest way. What is added can squeeze the spectators into the rest of a small cell, which can cost more than on a wide face at this coverage. Only a metal atom that is added, bare or in a complex, may bond to spectators, and not if one of its ligands is their like. Any other bond to one counts as another species, and so as another step. Whether such a layer would form, or last at a process's temperature, isn't tested here.", "the_layer_alone_in_rev-vdW-DF2": {"copies_by_their_bonds": {"C to 1 Ru (×4)": 2}}, "known_errors": ["Against 9 binding energies of H, O and small molecules on Ru, Rh and Ir, derived from measurements, the mean absolute error was 0.33 eV (29% of the mean size) in rev-vdW-DF2, 0.49 (43%) in r²SCAN+rVV10, 0.33 (29%) in optB88-vdW and 0.29 (25%) in RPBE. In rev-vdW-DF2, all of them were too strong. RPBE's error is mostly that of NH₃ and two alkanes, which it binds too weakly or not at all. In rev-vdW-DF2, 7 differences between them of over 0.2 eV (0.61 on average) were 25% off, and 100% had the right sign. So rev-vdW-DF2 missed our pass mark (0.2 eV and 25%, with differences under 50% off and 85% right in sign). Trends between faces are barely tested. No measured case had a halogen, a precursor or a large ligand, or was on Mo or a compound.", "In all 26 whole reactions that were checked against tabulated enthalpies (of metal halides, carbonyls and RuO₄), all four methods put the way from the gaseous precursor to the film too far uphill, by a mean 1.6 to 1.9 eV a molecule (47% to 57% of the mean size). Their spread doesn't show this error, and how it's shared among the steps is unknown.", "That check is of clean faces. Among spectators only two values were checked, water's binding among O on Ru and CO's barrier to burning among O on Rh (with 0.44 of a layer, against the measured 0.5), and the mean absolute error was 0.18 eV (20% of the mean size) in rev-vdW-DF2, 0.33 (37%) in r²SCAN+rVV10, 0.18 (21%) in optB88-vdW and 0.27 (30%) in RPBE. These are too few for a pass.", "A lower arrangement may exist. A fragment that is no step's reactant has seldom had such a start.", "Of 161 random states and tops on covered faces, a search twice as long from another seed found one lower by over 0.1 eV for 29 (18%), by 1.12 eV at most, and only a higher one for 25. It found one for 1 of the 2 that had none.", "In 14 random cases with no spin in the narrower cells, VASP's r²SCAN+rVV10 gave the saddles' heights over their two ends within 0.008 eV of this program's on average (1.0% of their mean size), and 0.04 eV at worst."], "search": "The learned potential PET-MAD relaxed 56 starts, and then 80 changes to the lowest. The starts brought the free molecule down onto the layer or into a hole in it, or took its poses from the clean face, so a lower form may lie behind a barrier. Some were set aside, as it broke up (3 starts). Another learned potential relaxed the lowest again. DFT relaxed 5 of the proposed structures. The given state is from one that was taken from the path of a step.", "reaction": "Ru(C6H6)(chd)(g) → Ru(C6H6)(chd)*", "its_energy_eV": {"covered": {"rev-vdW-DF2": -3.26, "r²SCAN+rVV10": -3.75, "optB88-vdW": -3.07, "RPBE": -0.21, "range": "3.54 eV, 138% of their mean size (0.68 eV without RPBE)", "signs": "agree"}, "clean": {"rev-vdW-DF2": -4.08, "r²SCAN+rVV10": -4.68, "optB88-vdW": -3.79, "RPBE": -1.02}}, "rise_from_the_clean_face_eV": {"rev-vdW-DF2": 0.81, "r²SCAN+rVV10": 0.93, "optB88-vdW": 0.72, "RPBE": 0.81, "range": "0.21 eV, 26% of their mean size (0.21 eV without RPBE)", "signs": "agree"}, "entrance": "PET-MAD pressed the molecule through the layer onto the slab and lifted it off in several ways, and DFT relaxed only the highest point of the lowest one or two, with the height of its centre held and springs that keep its bonds from stretching far, which can raise it. A point whose layer then moved by over 0.8 Å is passed over, so the easiest way in may be lower. It lay 5.4 Å from the slab, and at -0.14 eV against the free molecule in rev-vdW-DF2. So no clear barrier over the gas was seen, but the potential may hide one further in. The layer moved by up to 0.4 Å in that relaxation, so a point further in may lie higher.", "in_rev-vdW-DF2": {"bonded": "Ru to 5 Ru; C to 1 Ru (×7)", "bonded_on_the_clean_face": "Ru to 5 Ru; C to 2 Ru (×2); H to 1 Ru; C to 1 Ru (×4)", "bonds_to_the_slab_Å": {"Ru1–Ru(s)": [2.66, 2.7, 2.73, 2.79, 2.97], "C4–Ru(s)": [2.38], "C16–Ru(s)": [2.11], "C18–Ru(s)": [2.24], "C20–Ru(s)": [2.29], "C22–Ru(s)": [2.17], "C24–Ru(s)": [2.27], "C26–Ru(s)": [2.29]}, "own_bonds_Å": {"Ru1–C2": 2.18, "Ru1–C4": 2.17, "C2–C4": 1.45, "Ru1–C6": 2.2, "C4–C6": 1.44, "C6–C8": 1.52, "C8–C11": 1.54, "Ru1–C14": 2.28, "C2–C14": 1.42, "C11–C14": 1.52, "C16–C18": 1.43, "C18–C20": 1.45, "C20–C22": 1.43, "C22–C24": 1.43, "Ru1–C26": 2.43, "C16–C26": 1.48, "C24–C26": 1.48, "Ru1–H27": 1.82, "C26–H27": 1.15}, "bader_charge_e": -0.46, "bader_charges_e": {"Ru1": 0.34, "C2": -0.14, "C4": -0.19, "C6": -0.09, "C8": 0.05, "C11": 0.05, "C14": -0.09, "C16": -0.12, "C18": -0.1, "C20": -0.09, "C22": -0.11, "C24": -0.11, "C26": -0.18}, "work_function_eV": {"the_layer_alone": 4.21, "with_it": 3.56}, "wavenumbers_cm-1": "56 79 83 97 111 122 135 141 160 177 247 279 286 309 343 347 400 413 503 519 532 537 554 561 612 725 757 774 776 781 803 821 832 845 851 856 861 889 918 926 944 949 976 999 1004 1019 1063 1079 1098 1109 1155 1200 1215 1228 1244 1282 1284 1304 1346 1356 1360 1369 1403 1405 1434 1443 1455 2387 2611 2803 2899 2917 2946 2963 3031 3040 3046 3046 3052 3087 3090", "to_the_nearest_spectators_Å": ["H19–H(l) 2.08", "H7–H(l) 2.39"], "structure_Å": "Ru1 0.00 0.00 1.07; C2 1.31 1.11 2.40; H3 1.95 1.98 2.12; C4 1.80 -0.24 2.26; H5 2.89 -0.44 2.02; C6 0.86 -1.25 2.65; H7 1.12 -2.28 2.38; C8 0.08 -1.08 3.95; H9 0.73 -1.40 4.79; H10 -0.77 -1.78 3.96; C11 -0.39 0.37 4.14; H12 0.04 0.80 5.06; H13 -1.48 0.41 4.27; C14 0.02 1.25 2.97; H15 -0.44 2.24 2.92; C16 -2.91 -1.54 1.83; H17 -2.23 -2.24 2.32; C18 -4.32 -1.75 1.85; H19 -4.73 -2.71 2.16; C20 -5.22 -0.61 1.82; H21 -6.29 -0.78 1.94; C22 -4.69 0.70 2.03; H23 -5.32 1.52 2.39; C24 -3.33 0.93 1.67; H25 -2.91 1.93 1.78; C26 -2.39 -0.20 1.48; H27 -1.47 0.00 2.14; Ru(s) 0.58 0.10 -1.60; Ru(s) -0.72 -2.17 -0.84; Ru(s) -2.00 0.21 -0.73; Ru(s) 2.55 -0.40 0.01; Ru(s) 1.30 2.07 0.01; Ru(s) -3.37 -2.03 -0.16; Ru(s) -4.62 0.44 -0.12; H(l) -3.20 -4.12 2.31; H(l) 2.13 -4.42 2.02"}, "doubts": ["Some of these results are doubtful; see the notes after them."], "notes_on_the_results": {"doubts": ["Ru(C6H6)(chd)* has a ring that lies on the surface, and holds its Ru by only one carbon, so it's well on the way to splitting.", "Ru(C6H6)(chd)* on the clean face has a ring that lies on the slab, and holds its Ru by only one carbon, so it's well on the way to splitting.", "In rev-vdW-DF2 2 of 4 starts of Ru(C6H6)(chd)* on the clean face didn't stay as they were. The lowest of those became Ru(chd)* + C6H6*, 0.92 eV below the given state, which may be short-lived."]}, "run_times": ["a search for a fragment's layers with the learned potential PET-MAD (198 atoms): 7,000 s on 16 vCPUs (AMD EPYC).", "anneals by molecular dynamics, and relaxations with a learned potential, and not DFT (128 atoms): 88 s on one shared H100.", "relaxations with a learned potential, and not DFT, 2 runs (128 to 155 atoms): 2 s each on one shared H100.", "rev-vdW-DF2 relaxation of a slab in our DFT code, 9 runs (128 to 155 atoms): 254 to 3,927 s each on 16 vCPUs (AMD EPYC, Intel Xeon).", "rev-vdW-DF2 single point on a slab in our DFT code, with a search for lower electronic states, 6 runs (128 to 155 atoms): 93 to 1,894 s each on 16 vCPUs (AMD EPYC, Intel Xeon).", "a search for a fragment's poses with the learned potential PET-MAD (127 atoms): 1,795 s on 16 vCPUs (AMD EPYC).", "a search for a fragment's poses among spectators with the learned potential PET-MAD (155 atoms): 2,816 s on 16 vCPUs (AMD EPYC).", "r²SCAN+rVV10 single point on a slab in our DFT code, with a search for lower electronic states, 4 runs (128 to 155 atoms): 284 to 471 s each on 16 vCPUs (AMD EPYC, Intel Xeon).", "optB88-vdW single point on a slab in our DFT code, with a search for lower electronic states, 4 runs (128 to 155 atoms): 81 to 322 s each on 16 vCPUs (AMD EPYC, Intel Xeon).", "RPBE single point on a slab in our DFT code, with a search for lower electronic states, 4 runs (128 to 155 atoms): 68 to 92 s each on 16 vCPUs (AMD EPYC, Intel Xeon).", "rev-vdW-DF2 force constants of an adsorbate by finite differences in our DFT code, 5 runs (155 atoms): 1,060 to 2,397 s each on 16 vCPUs (AMD EPYC, Intel Xeon).", "rev-vdW-DF2 relaxation with a molecule's height held in our DFT code, with the learned potential PET-MAD choosing the steps, 2 runs (155 atoms): 661 to 927 s each on 16 vCPUs (AMD EPYC, Intel Xeon)."]}